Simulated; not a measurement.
{"formula": "BaLaSe2", "space_group": "R-3m", "property": "relaxed structure and formation energy", "method": {"name": "r²SCAN+rVV10", "program": "dft"}, "notes": ["A learned potential took the relaxation's first steps, and DFT finished it. No distortion of lower symmetry was looked for, except any that an order of spins or orbitals brings, so the crystal may be unstable against one.", "The hull is built from a list of measured and predicted phases of these elements, in the same method. Most of those were relaxed by a learned potential and then loosely by DFT, which in a few left the potential's cell as it was.", "The states at the Fermi level are averaged over about 0.1 eV.", "The formation energy is relative to bcc Ba, double hcp La and trigonal Se.", "Our list of phases has no other structure of this formula, so none was compared."], "values": {"formation_energy_eV_per_atom": -2.307, "energy_above_hull_meV_per_atom": 28, "cohesive_energy_eV_per_atom": 5.27, "band_gap_eV": 0.0, "states_at_fermi_level_per_eV_per_atom": 0.44, "unenhanced_sommerfeld_coefficient_mJ_per_K2_per_mol_of_atoms": 1.03, "density_g_per_cm3": 5.74, "volume_Å3_per_atom": 31.43, "magnetic_order": "none", "dimensions_of_bonding": 3, "is_polar": false, "nearest_neighbours_Å": {"La–Se": 3.06, "Ba–Se": 3.25}, "neighbours": {"Ba": "6 Se at 3.25 Å [BaSe₆ octahedron, angles 86 to 94°]", "La": "6 Se at 3.06 Å [LaSe₆ octahedron]", "Se": "3 La at 3.06 Å and 3 Ba at 3.25 Å"}, "lowest_mixture_of_other_formulas": [{"formula": "BaSe", "space_group": "Fm-3m", "share_of_atoms": 0.5, "formation_energy_eV_per_atom": -2.395, "structure_is_from": "the Materials Project"}, {"formula": "LaSe", "space_group": "Fm-3m", "share_of_atoms": 0.5, "formation_energy_eV_per_atom": -2.274, "structure_is_from": "the Materials Project"}], "energy_above_that_mixture_meV_per_atom": 28}, "structure": {"cell": {"a": 4.424, "c": 22.251}, "sites": [["Ba", "3a", 0, 0, 0], ["La", "3b", 0, 0, 0.5], ["Se", "6c", 0, 0, 0.2428]], "relaxed_in": "r²SCAN+rVV10", "before_relaxation": {"source": "a calculated one from the Alexandria database", "space_group": "R-3m", "cell": {"a": 4.458, "c": 22.411}, "sites": [["Ba", "3a", 0, 0, 0], ["La", "3b", 0, 0, 0.5], ["Se", "6c", 0, 0, 0.2419]]}}, "notes_on_the_results": {"notes": ["Through its 6 Se, Ba shares edges with 6 Ba and 6 La, and corners with 6 La. Through its 6 Se, La shares edges with 6 Ba and 6 La, and corners with 6 Ba.", "The relaxed crystal is itself among the listed phases, one from Alexandria.", "No lower state came from starting with parallel or opposed spins."], "on_the_method": {"known_error": "On compounds with a large volume per atom in our tests, it missed measured formation enthalpies by 0.06 eV per atom and volumes by 1.7% on average. Its competing phases and elements may have used any of our builds. Put on one zero, their energies agreed within 0.13 meV per atom in nine of ten, but about one magnetic run in fifty ended in another state."}}, "run_times": {"relaxation_and_ground_state": ["The learned potential PET-MAD, first guess at the structure, which DFT may not use (4 atoms): 10 s on 4 vCPUs (Intel Xeon).", "r²SCAN+rVV10 single point, 6 runs: from 6 s (4 atoms, 256 k-points, light settings) to 13 s (8 atoms, 128 k-points, spin-polarised, light settings) on 4 vCPUs (AMD EPYC), summing to 54 s.", "r²SCAN+rVV10 single point, 2 runs (8 atoms, 128 k-points, spin-polarised, light settings): 9 s each on 16 vCPUs (AMD EPYC).", "r²SCAN+rVV10 relaxation (4 atoms, 338 k-points, 4 steps): 11 s on 4 vCPUs (AMD EPYC).", "r²SCAN+rVV10 relaxation (4 atoms, 1,728 k-points, 4 steps): 14 s on 16 vCPUs (AMD EPYC).", "r²SCAN+rVV10 single point with band energies (4 atoms, 392 k-points, bands at 180 k-points): 17 s on 4 vCPUs (AMD EPYC).", "Together these used 15 vCPU-minutes."]}}